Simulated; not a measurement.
{"formula": "SrCN2", "space_group": "R-3m", "property": "point defect", "of": {"defect": "interstitial Sr"}, "method": {"name": "HSE06 supercell at one k-point, with the atoms held where r²SCAN left them after a search in PBEsol, and corrected for its size", "program": "VASP 6.6.1, with our DFT code for the band gap and the permittivities, and pydefect 0.10.1 for the correction", "known_error": "This sort of defect wasn't checked systematically, but donors' levels deeper than 0.1 eV were 0.3 eV from measured ones on average, and anion vacancies' 0.5 eV."}, "notes": ["Charges from +2 to −2 were calculated, in a supercell of 48 atoms whose images lie 9.7 Å apart. There, at one mean-value k-point, away from Γ, VASP relaxed eleven defect structures with PBEsol, and then, with r²SCAN, the best at each charge that the defect held. A relaxation stops, often at its first step in the second functional, once it is predicted to gain under 4 meV more in the first or 8 meV in the second, and that gain is counted. One that runs out of steps may have up to 50 meV left. The size correction (after Kumagai and Oba) uses a static permittivity of 6.2 to 9.5 by axis.", "The study in r²SCAN has these doubts. A charge more negative than 0 would be unusual for this defect, and isn't counted. Its last electrons may be trapped on the host's atoms beside it. Whether a charge more negative than 0 is stable isn't known, since that turns on an energy that this method can't give. The hybrid ran only on its structures, so a level beside a charge of −1 isn't settled here either.", "Only its likeliest places were calculated, so a lower one may have been missed. Only the nearest neighbours are listed, so longer bonds may be left out.", "The remaining notes are on the crystal's structure and ground state.", "The gap in r²SCAN is typically 20 to 30% too narrow, by our tests."], "caution": "Some of these results are doubtful; see the notes after them.", "values": {"host_band_gap_eV": 4.38, "stable_charges": [2, 1, 0], "further_charges_may_be_stable": true, "transition_levels": [{"charges": "+2/+1", "above_valence_band_eV": 2.32, "below_conduction_band_eV": 2.07}, {"charges": "+1/0", "above_valence_band_eV": 3.64, "below_conduction_band_eV": 0.74}]}, "structure": {"cell": {"a": 3.973, "c": 15.095}, "sites": [["Sr", "3a", 0, 0, 0], ["C", "3b", 0, 0, 0.5], ["N", "6c", 0, 0, 0.4185]], "relaxed_in": "r²SCAN", "starting_structure": "a measured one from the Crystallography Open Database"}, "ground_state": {"method": "r²SCAN", "program": "our DFT code", "energy_above_hull_meV_per_atom": 0, "magnetic_order": "none"}, "notes_on_the_results": {"notes": ["VASP then ran HSE06 on five of the defect's structures and on the perfect cell, with the atoms held. Those are the states that were stable in r²SCAN or might become so, and the hybrid hasn't tested any other charge. The valence-band top is the perfect cell's highest level, moved by r²SCAN's step from its k-point to the true top, and the gap of 4.4 eV is HSE06's by our DFT code.", "As the Fermi level rises through the gap, the defect's charge goes from +2 to +1, then 0. (+2/+1) lies 2.32 eV above the valence-band top and 2.07 eV below the conduction-band bottom. (+1/0) lies 3.64 eV above the valence-band top and 0.74 eV below the conduction-band bottom. No negative state was found to be stable in the gap (though the crossing (0/−1) lies only 0.05 eV inside the conduction band).", "Counting from the valence-band top, the study from r²SCAN's energies, in the same gap, has (+2/+1) at 2.16 eV; (+1/0) at 3.43 eV; (0/−1) at 4.29 eV. Not all of that study's levels are settled.", "At a charge of +2, it has 3 C at 2.50 Å, 6 N at 2.51 to 2.79 Å and 4 Sr at 3.38 to 3.48 Å. At a charge of +1, with one unpaired electron and 55% of the atoms' spin on two Sr, it has 3 C at 2.59 to 2.64 Å and 6 N at 2.70 to 2.92 Å, and one Sr atom has moved 1.9 Å away from it. At a charge of 0, it has 6 N at 2.41 to 2.75 Å and 3 C at 2.54 to 2.70 Å, and one Sr atom has moved 1.2 Å away from it.", "HSE06 often makes so wide a gap too narrow, by a few tenths of an eV or, in the widest, by over 2 eV, so levels may lie further from one edge or both than is given, and one just inside the true gap may be missed.", "Another form of this crystal is 1 meV per atom lower, so this one may be unstable to a distortion that this supercell can't hold."]}, "run_times": {"this_property": ["Our DFT code, r²SCAN single point (4 atoms, 196 k-points): 4 s on 4 vCPUs (AMD EPYC).", "Our DFT code, HSE06 single point with band energies (4 atoms, 108 k-points, bands at 2 k-points): 7 s on 16 vCPUs (AMD EPYC).", "Our DFT code, r²SCAN single point with band energies (4 atoms, 320 k-points, bands at 4 k-points): 6 s on 4 vCPUs (AMD EPYC).", "Our DFT code, r²SCAN DFPT Γ-point phonons, permittivity and Born charges with their ground state (4 atoms, 196 k-points, further k-points of its own for the field's response): 16 s on 4 vCPUs (AMD EPYC).", "pydefect, finite-size charge corrections, 18 runs: 2 to 4 s each on 4 vCPUs (AMD EPYC), summing to 42 s.", "Its runs, timed or not, include those on the perfect crystal, and the semilocal search for the defect's structures."]}}